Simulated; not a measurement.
{"formula": "Sr3Ag2Zn4", "space_group": "C2/m", "property": "optical response and colour of a metal", "method": {"name": "r²SCAN", "program": "dft", "known_error": "In our tests on 21 metals, its reflectance near 633 nm missed the measured one by 4 percentage points in the median, but by 19 to 28 in copper, TiN and AuAl₂, and in an earlier test by 38 in VN."}, "notes": ["The spectrum is that of independent particles, without local fields or spin–orbit coupling. The free electrons' damping isn't calculated, but taken as 0.1 eV. The transitions between bands are smeared by 0.1 eV, and their lifetimes, which would smooth peaks and dips, are left out.", "A reflectance is a flat surface's at normal incidence, and the colour is that of its mirror reflection in daylight. They and ε are means over polarisations. The film is free-standing and has that mean ε, and the sunlight is AM1.5G. The sphere is far smaller than the wavelength, and a value for a range is a mean over photon energy.", "r²SCAN puts the filled d bands of Ag too high, so any transitions from them begin too low, in a true metal by some tenths of an eV.", "The lowest plasmon is taken as the first energy at which ε₁ rises through zero with an ε₂ under 2, or under 5 if that zero is sharp. The strongest peak of energy loss can lie far higher. Over 8 eV ε₁ often grazes zero, so the plasmon can be many eV wide, and another zero could have counted. Its energy hasn't been tested against measurement."], "values": {"unscreened_plasma_energy_of_free_electrons_eV": 4.74, "least_unscreened_plasma_energy_over_polarisations_eV": 3.88, "polarisation_of_plasmon_and_onset": "in the direction in which the crystal conducts best", "lowest_plasmon_eV": 8.95, "interband_onset_eV": null, "reflectance_percent": {"450 nm": 68, "550 nm": 67, "633 nm": 67, "650 nm": 67}, "permittivity_at_633_nm": {"ε1": -12, "ε2": 8.5}, "interband_ε2": {"0.5 eV": 81, "0.75 eV": 32, "1 eV": 20, "1.25 eV": 17, "1.5 eV": 15, "2 eV": 7.8, "3 eV": 3.3, "5 eV": 3.2}, "plasmonic_quality_−ε1/ε2_at_633_nm": 1.4, "colour_CIELAB": {"L*": 85, "a*": 1, "b*": -1, "C*": 1}, "sunlight_absorbed_by_an_opaque_piece_percent": 26, "daylight_through_a_10_nm_film_percent": 46, "width_of_hyperbolic_range_eV": 0.0, "absorption_of_a_small_sphere_in_water_um2_per_um3": {"400 to 700 nm": 27, "700 to 1350 nm": 6.5}, "mean_interband_ε2_from_800_to_2500_nm": 28}, "structure": {"cell": {"a": 11.708, "b": 4.535, "c": 8.972, "beta": 103.68}, "sites": [["Sr", "2a", 0, 0, 0], ["Sr", "4i", 0.3309, 0, 0.3338], ["Ag", "4i", 0.3894, 0, 0.7246], ["Zn", "4i", 0.0506, 0, 0.3894], ["Zn", "4i", 0.2739, 0, 0.9475]], "relaxed_in": "r²SCAN", "starting_structure": "a calculated one from the Alexandria database"}, "ground_state": {"method": "r²SCAN", "program": "dft", "energy_above_hull_meV_per_atom": 14, "magnetic_order": "none"}, "notes_on_the_results": {"notes": ["The free electrons' plasma energy is 4.74 eV (5.3 along b, 4.9 at 13° from c and 3.9 at 27° from a). The plasmon is given for light polarised in the direction in which the crystal conducts best. That polarisation's ε₁ first rises through zero at 4.66 eV, but with an ε₂ of 2.4 that is too damped to count as a plasmon. With such a loss a zero counts only if its width is under a fifth of its energy, and this one's width is 3.22 eV. The lowest zero that is sharp, or has little loss, is the plasmon at 8.95 eV.", "Up to 8 eV, the mean ε₂ of the transitions between bands has a local peak of 3.5 at 5.4 eV. For light polarised in the direction in which the crystal conducts best, the ε₂ of the transitions between bands is already over 1 at 0.3 eV, the lowest energy that is looked at, so no onset is given. A clear window, in which it stays under 1 just above the plasmon, is looked for only where the plasmon lies under 5 eV.", "At 633 nm, by axis, ε is −18 + 8.8i at 29° from c, −17 + 11i along b and −1.5 + 5.5i at 43° from a. Depending on the polarisation, the reflectance runs from 39 to 83%, a contrast of 44 points.", "Between 0.5 and 5 eV, a small sphere of it in water absorbs with its most prominent peak at 3.41 eV, where its cross-section for each volume is 209 μm² per μm³ and ε is −3.6 + 1.3i for the polarisation that absorbs most. The sphere's plasmon needs ε₁ near −3.5 and a small ε₂.", "From 5.41 eV to 6.52 eV, ε₁ is negative for one polarisation and positive for another, and that is the widest of several such stretches. But to count as hyperbolic it has to be larger in size than ε₂ in both, and no such range is 0.05 eV wide. Within that stretch it comes nearest at 5.86 eV, where ε is −0.93 + 3.4i along b and 0.95 + 3.4i at 42° from a."]}, "run_times": {"this_property": ["r²SCAN single point with independent-particle optics (9 atoms, 288 k-points, 144-point k-mesh for the optics, 139 bands, k·p interpolation between the k-points): 38 s on 16 vCPUs (AMD EPYC)."]}}